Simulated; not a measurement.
{"step": "MoF5* → MoF4* + F*", "face": "tetragonal MoSi₂(110)", "about": "Part of a network of reactions for the thermal atomic layer deposition of MoSi2 on itself. The slab was cut from the crystal at rev-vdW-DF2's lattice (a = 3.215, c = 7.867 Å), and is 6.8 Å thick, with its lowest 50% of atoms held and Mo and Si outermost. In rev-vdW-DF2 its surface energy is 8% above that of the lowest face that was tried, (112), at chemical potentials midway between those of the film's equilibria with its two neighbouring solids. In rev-vdW-DF2's tests of this slab with Cl, CO and an adatom, a finer k-mesh than the energies' moved an energy of adsorption by up to 0.005 eV (0.2%), a wider cell (where the site was the same) by 0.007 eV (0.3%), and more held layers by 0.04 eV (2.1%), where the percentages are of those energies' mean size. The film is taken to be this form of the crystal, though it may grow in another, or be amorphous.", "method": "Plane-wave PAW DFT in our DFT code. rev-vdW-DF2 made the structures and vibrations, from starts that learned potentials proposed, and r²SCAN+rVV10, optB88-vdW and RPBE are single points on those structures. optB88-vdW is close kin to rev-vdW-DF2, so their agreement shows little, and RPBE has no dispersion, so it binds large fragments too weakly. A star marks what is adsorbed. Each fragment is alone in its cell on a clean face, where a film that grows is crowded and rough. Energies are electronic, with no zero-point energy unless they say so. The slab is Mo28Si56, with its lowest 42 atoms held, in a cell of 1.25 nm² by 25 Å, with a dipole correction. Its k-mesh is 2×2 shifted for structures and 3×3 for energies, which are extrapolated from a Gaussian smearing of 0.2 eV. Each energy had a search for lower electronic states. rev-vdW-DF2's also tested for a magnet, and the other methods have spin only where it found one. Wavenumbers are with the slab held still, so by the reduced mass the stretch of a bond to one of its atoms is too low, by up to about half where that atom is much the lighter. Reactants and products are each at their lowest found, and apart, from runs that aren't among those timed here. For a metal complex that any cycle doses, a whole silane, H2, O2, O3 and N2O, that is only among the forms in which it lands from the gas. Free molecules and solids were relaxed in rev-vdW-DF2 too, in cells and meshes of their own, and each method has one cutoff for them and the slab. Atoms count as bonded within 1.22 times the sum of their covalent radii plus 0.1 Å, and hollows of different stacking aren't told apart.", "search": "The learned potential PET-MAD began 18 scans and 40 guesses with the bonds half made, and refined the lowest, which it also tried at 24 other places. Another learned potential climbed from 32 copies of the lowest tops. DFT tried 4 of the lowest paths, and a lower one may exist. Moves between sites and conformers are taken to be faster than the step. One calculator jumped between all these structures, which is the likely cause of any warning on its trajectory's energy.", "known_errors": ["Against 15 barriers of small molecules on Ru, Rh, Ir and NiAl, derived from measurements (three are those of functionals that match molecular beams, one of them RPBE), the mean absolute error was 0.41 eV (46% of the mean size) in rev-vdW-DF2, 0.50 (55%) in r²SCAN+rVV10, 0.35 (39%) in optB88-vdW and 0.16 (18%) in RPBE. On average rev-vdW-DF2 put the 7 from the gas 0.56 eV (77%) too low, the 5 splittings on the surface 0.29 eV (31%) too low and the 3 recombinations 0.28 eV (22%) too high. In rev-vdW-DF2, 29 differences between them of over 0.2 eV (0.87 on average) were 58% off, and 86% had the right sign. So rev-vdW-DF2 missed our pass mark (0.2 eV and 25%, with differences under 50% off and 85% right in sign). RPBE met it. Trends between faces are barely tested. No measured case had a halogen, a precursor or a large ligand, or was on Mo or a silicide.", "In all 26 whole reactions that were checked against tabulated enthalpies (of metal halides, carbonyls and RuO₄), all four methods put the way from the gaseous precursor to the film too far uphill, by a mean 1.6 to 1.9 eV a molecule (47% to 57% of the mean size). Their spread doesn't show this error, and how it's shared among the steps is unknown.", "A random 162 steps were searched again on PET-MAD alone, about three times as hard and from another seed. In rev-vdW-DF2 its top was over 0.1 eV lower (about 14% of a typical barrier) in 24, and that much higher in 11. Only 10 of the lower ones were converged saddles that lead to the products, and those were at most 0.5 eV lower.", "As a test of the program alone, VASP made r²SCAN+rVV10 single points on the same structures for 1099 steps of smaller fragments without spin. Its barriers differed from our DFT code's by a mean 0.004 eV (0.6% of their mean size), and by at most 0.03."], "outcome": "The top is a saddle that was converged on DFT's forces, with a negative curvature along its mode. DFT relaxations from its two sides gave the structures before and after it. Those could stop at 0.05 eV/Å, so either may be a shelf and no true minimum.", "top_above_the_reactants_eV": {"rev-vdW-DF2": 0.46, "r²SCAN+rVV10": 0.39, "optB88-vdW": 0.42, "RPBE": 0.36, "range": "0.10 eV, 25% of their mean size (0.07 eV without RPBE)"}, "top_above_the_free_molecule_eV": {"rev-vdW-DF2": -3.04, "r²SCAN+rVV10": -3.3, "optB88-vdW": -3.15, "RPBE": -1.77, "range": "1.53 eV, 54% of their mean size (0.26 eV without RPBE)", "signs": "agree"}, "reaction_energy_eV": {"rev-vdW-DF2": -0.61, "r²SCAN+rVV10": -0.61, "optB88-vdW": -0.63, "RPBE": -0.63, "range": "0.02 eV, 3% of their mean size (0.02 eV without RPBE)", "signs": "agree"}, "rates": {"about": "By transition-state theory, at kT/h over the highest in free energy of the top and the two sides, with no tunnelling, diffusion or count of equivalent paths. Where two fragments meet, a constant is per site, and is to be multiplied by both coverages. The adsorbate's atoms vibrate harmonically on a rigid slab, with imaginary modes and those under 50 cm⁻¹ raised to that, which understates the entropy of what is loosely bound.", "°C": [200, 300, 400], "forward": {"rev-vdW-DF2_zero_point_change_to_the_top_eV": -0.03, "rev-vdW-DF2_prefactor_over_the_top_at_300_°C_per_s": "1.4e+13", "log10_rate_constant_per_s": {"rev-vdW-DF2": [8.6, 9.4, 10.0], "r²SCAN+rVV10": [9.3, 10.0, 10.5], "optB88-vdW": [9.0, 9.8, 10.3], "RPBE": [9.6, 10.3, 10.8], "range": [1.0, 0.9, 0.8], "range_without_RPBE": [0.7, 0.6, 0.5]}}, "backward": {"rev-vdW-DF2_zero_point_change_to_the_top_eV": -0.01, "rev-vdW-DF2_prefactor_over_the_top_at_300_°C_per_s": "4.3e+12", "log10_rate_constant_per_s": {"rev-vdW-DF2": [1.3, 3.3, 4.7], "r²SCAN+rVV10": [2.2, 4.0, 5.3], "optB88-vdW": [1.5, 3.5, 4.9], "RPBE": [2.2, 4.1, 5.4], "range": [0.9, 0.8, 0.7], "range_without_RPBE": [0.9, 0.7, 0.6]}}, "from_the_gas": {"about": "Of an ideal gas that is trapped at every collision, and then either leaves or takes this step, on 15 sites a nm².", "collisions_per_site_and_s_at_10_Pa": [5800.0, 5300.0, 4900.0], "log10_chance_per_collision": {"rev-vdW-DF2": [0.0, 0.0, 0.0], "r²SCAN+rVV10": [0.0, 0.0, 0.0], "optB88-vdW": [0.0, 0.0, 0.0], "RPBE": [0.0, 0.0, 0.0], "range": [0.0, 0.0, 0.0], "range_without_RPBE": [0.0, 0.0, 0.0]}}}, "in_rev-vdW-DF2": {"apart": {"MoF5*": "Mo to 2 Mo and 2 Si; F to 1 Mo (×2)", "MoF4*": "Mo to 2 Mo and 2 Si; F to 1 Mo (×2)", "F*": "F to 1 Mo"}, "along_the_path": {"before": {"eV_against_the_top_on_the_structures_mesh": -0.45, "parting_Mo1–F3_Å": 1.97, "bonded": "Mo to 2 Mo and 2 Si; F to 1 Mo (×2)"}, "top": {"eV_against_the_top_on_the_structures_mesh": 0.0, "parting_Mo1–F3_Å": 2.9, "bonded": "Mo to 2 Mo and 2 Si; F to 1 Mo (×3)"}, "after": {"eV_against_the_top_on_the_structures_mesh": -0.62, "parting_Mo1–F3_Å": 4.42, "bonded": "Mo to 2 Mo and 2 Si; F to 1 Mo (×3)"}}, "at_the_top": {"bonds_to_the_slab_Å": {"Mo1–Si(s)": [2.48, 2.6], "Mo1–Mo(s)": [3.02, 3.02], "F2–Mo(s)": [2.17], "F3–Mo(s)": [2.06], "F6–Mo(s)": [2.17]}, "own_bonds_Å": {"Mo1–F2": 2.05, "Mo1–F4": 1.94, "Mo1–F5": 1.89, "Mo1–F6": 2.05}, "bader_charge_e": -1.46, "bader_charges_e": {"Mo1": 1.78, "F2": -0.67, "F3": -0.69, "F4": -0.63, "F5": -0.58, "F6": -0.67}, "work_function_eV": {"clean": 4.45, "with_it": 5.71}, "d_band_centre_of_the_bonded_atoms_when_clean_eV": -0.11, "moment_of_the_cell_μB": 0.78, "largest_move_of_a_slab_atom_Å": 0.15, "wavenumbers_cm-1": "114i 68 73 93 122 137 149 156 170 182 213 308 314 396 432 447 537 622", "structure_Å": "Mo1 0.00 0.00 2.04; F2 0.42 2.01 2.16; F3 -2.84 0.57 1.88; F4 1.86 -0.36 2.44; F5 -0.65 0.13 3.80; F6 -0.37 -2.02 2.16; Si(s) 1.52 -0.29 -0.05; Si(s) -1.16 0.23 -0.13; Mo(s) 0.56 2.15 -0.01; Mo(s) -0.27 -2.21 0.00; Mo(s) -3.66 0.71 0.00"}}, "doubts": ["Some of these results are doubtful; see the notes after them."], "notes_on_the_results": {"doubts": ["On PET-MAD the molecule broke as it landed in 16 of 112 tries, so it probably also has a faster way to split than this one."]}, "run_times": ["a search for a fragment's poses with the learned potential PET-MAD (90 atoms): 1,641 s on 16 vCPUs (Intel Xeon).", "a search for a step's saddles with the learned potential PET-MAD (90 atoms): 2,253 s on 16 vCPUs (Intel Xeon).", "rev-vdW-DF2 search for a saddle and its ends in our DFT code, with the learned potential PET-MAD choosing the steps, 2 runs (90 atoms): 1,815 to 2,328 s each on 16 vCPUs (Intel Xeon).", "rev-vdW-DF2 relaxation of a slab in our DFT code (84 atoms): 23 s on 16 vCPUs (AMD EPYC).", "rev-vdW-DF2 single point on a slab in our DFT code, with a search for lower electronic states, 3 runs (84 to 90 atoms): 23 to 391 s each on 16 vCPUs (AMD EPYC, Intel Xeon).", "r²SCAN+rVV10 single point on a slab in our DFT code, with a search for lower electronic states, 2 runs (84 to 90 atoms): 89 to 340 s each on 16 vCPUs (AMD EPYC).", "optB88-vdW single point on a slab in our DFT code, with a search for lower electronic states, 2 runs (84 to 90 atoms): 34 to 194 s each on 16 vCPUs (AMD EPYC).", "RPBE single point on a slab in our DFT code, with a search for lower electronic states, 2 runs (84 to 90 atoms): 37 to 501 s each on 16 vCPUs (AMD EPYC, Intel Xeon).", "searches for saddles and their ends with a learned potential, and not DFT (90 atoms): 22 s on one shared H100.", "rev-vdW-DF2 force constants of an adsorbate by finite differences in our DFT code (90 atoms): 728 s on 16 vCPUs (AMD EPYC)."]}